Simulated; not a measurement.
{"formula": "Sc6BiP2Se3", "space_group": "C2/m", "property": "plasma frequency and Fermi velocity", "method": {"name": "r²SCAN", "program": "The DFT code and BoltzTraP2 26.3.1", "known_error": "In our tests on 28 metals, its plasma frequencies missed the measured ones by 13% in the median and were mostly too high, most of all in the magnets Fe and FeSn, at 1.7 and 2.6 times the measured."}, "notes": ["BoltzTraP2 interpolated the bands from 4730 irreducible k-points. The sums over the Fermi surface are at 300 K, without spin–orbit coupling. The plasma frequency is Drude's, unscreened. All electrons are taken to have one mean free path λ, which isn't calculated. Correlations that make electrons heavier are left out."], "values": {"plasma_frequency_eV": 2.73, "rms_fermi_velocity_1e5_m_per_s": 4.05, "resistivity_times_mean_free_path_1e-16_ohm_m2": 28.7, "lowest_plasma_frequency_eV": 1.97, "highest_plasma_frequency_eV": 3.36, "resistivity_times_mean_free_path_along_best_axis_1e-16_ohm_m2": 19.5, "resistivity_times_mean_free_path_along_worst_axis_1e-16_ohm_m2": 52.2}, "structure": {"cell": {"a": 17.024, "b": 3.868, "c": 7.874, "beta": 103.23}, "sites": [["Sc", "4i", 0.1747, 0, 0.5727], ["Sc", "4i", 0.1755, 0, 0.1164], ["Sc", "4i", 0.4883, 0, 0.7279], ["Bi", "2a", 0, 0, 0], ["P", "4i", 0.3313, 0, 0.6607], ["Se", "2c", 0, 0, 0.5], ["Se", "4i", 0.3371, 0, 0.1655]], "relaxed_in": "r²SCAN", "starting_structure": "a calculated one from the Alexandria database"}, "ground_state": {"method": "r²SCAN", "program": "dft", "energy_above_hull_meV_per_atom": 55, "magnetic_order": "none"}, "notes_on_the_results": {"notes": ["The plasma frequency is 3.36 eV along b, 2.67 at 2° from a and 1.97 at 2° from the normal to the ab plane, with a root mean square of 2.73. On their own k-mesh, these sums have 0.36 states per eV and atom at the Fermi level.", "The resistivity times λ is 19.5 × 10⁻¹⁶ Ω m² along b, 29.2 at 2° from a and 52.2 at 2° from the normal to the ab plane, with a harmonic mean of 28.7."]}, "run_times": {"this_property": ["r²SCAN single point with band energies, 11 runs (12 atoms, 200 k-points): from 13 s (bands at 82 k-points) to 68 s (bands at 1,576 k-points) on 16 vCPUs (AMD EPYC), summing to 6.0 min.", "BoltzTraP2, band interpolation and Boltzmann transport, 4 runs (12 atoms, 5 bands): from 3 s (82 irreducible k-points) to 18 s (1,926 irreducible k-points) on 4 vCPUs, summing to 27 s.", "BoltzTraP2, band interpolation and Boltzmann transport (12 atoms, 5 bands, 4,730 irreducible k-points): 56 s on 32 vCPUs (AMD EPYC).", "Together these used 2.1 vCPU-hours."]}}